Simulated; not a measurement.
{"formula": "K2NiRh2O6", "space_group": "C2/m", "property": "Bader charges", "method": {"name": "r²SCAN+U (U = 2.4 eV on Ni), with Bader's analysis of the density", "program": "our DFT code", "known_error": "In our tests on over 100 crystals, our DFT code's and VASP's mean charges of an element differed by 0.01 e in the median, and by about 0.3 e at most, in perchlorates, where our DFT code's match a calculation with all the electrons."}, "notes": ["A Bader charge is not an oxidation state: in a salt it's usually smaller, and in an alloy it also counts how the atoms share the space.", "Our own script averages the atoms' charges, and gives any maximum of the density on a bond between two like atoms of a non-metal or metalloid to those atoms.", "The remaining notes are on the crystal's structure and ground state.", "r²SCAN+U can choose the wrong magnetic order, or give one to a crystal that really has none."], "caution": "The crystal's structure or ground state is in some doubt; see the notes after the results.", "structure": {"cell": {"a": 5.27, "b": 9.236, "c": 6.239, "beta": 105.89}, "sites": [["K", "4g", 0, 0.1642, 0], ["Ni", "2c", 0, 0, 0.5], ["Rh", "4h", 0, 0.335, 0.5], ["O", "4i", 0.29, 0, 0.3301], ["O", "8j", 0.2236, 0.168, 0.6655]], "relaxed_in": "r²SCAN+U (U = 2.4 eV on Ni)", "starting_structure": "a guess, made by putting other elements into another crystal's structure, and relaxing or resizing it with learned potentials"}, "values": {"mean_charges_e": {"K": 0.85, "Ni": 1.33, "Rh": 1.55, "O": -1.02}, "mean_basin_volumes_Å3": {"K": 17.7, "Ni": 8.9, "Rh": 11.5, "O": 12.7}}, "ground_state": {"method": "r²SCAN+U", "program": "our DFT code", "energy_above_hull_meV_per_atom": 14, "magnetic_order": "ferrimagnetic"}, "notes_on_the_results": {"notes": ["The remaining notes are on the crystal's structure and ground state.", "A distortion to a lower symmetry strains the crystal by up to 1.1% and shifts atoms by up to 0.06 Å, which is averaged out in the structure that is given.", "The crystal has moments on Rh, which has no U, and in our tests on such compounds so narrow a gap in r²SCAN+U was typically a seventh of HSE06's.", "The ground state leaves out spin–orbit coupling, which is strong on Rh, and can change or remove the moments, and with them the order and any gap."]}, "run_times": {"this_property": ["Our DFT code, r²SCAN+U single point with Bader charges (22 atoms, 140 k-points, spin-polarised): 85 s on 16 vCPUs (Intel Xeon)."]}}